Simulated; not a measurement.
{"formula": "La4SbAs2", "space_group": "Cmcm", "property": "magnetic moments under pressure", "method": {"name": "r²SCAN+rVV10, from cells of slightly less and more volume with the shape and atoms relaxed, at 0 K", "program": "dft", "known_error": "In our tests of r²SCAN on three strongly magnetic metals, the net moment's fall with pressure was within 12% of the measured one in two of them, but three times too small in YFe₂, and in 29 crystals whose d ln m/d ln V was 1 or more, another meta-GGA found no magnetic order in half, and typically differed by a factor of two in the rest."}, "notes": ["The values leave out spin–orbit coupling.", "The remaining notes are on the crystal's structure and ground state.", "r²SCAN+rVV10 can give a metal moments that are too large, or that the real one lacks, and can choose the wrong order."], "caution": "The crystal's structure or ground state is in some doubt; see the notes after the results.", "values": {"log_moment_slope_with_log_volume": 2.71, "hydrostatic_bulk_modulus_GPa": 56.9}, "structure": {"cell": {"a": 4.393, "b": 14.263, "c": 14.494}, "sites": [["La", "4a", 0, 0, 0], ["La", "4c", 0, 0.4426, 0.25], ["La", "8f", 0, 0.2691, 0.6199], ["Sb", "4c", 0, 0.1065, 0.25], ["As", "8f", 0, 0.3639, 0.0606]], "relaxed_in": "r²SCAN+rVV10", "starting_structure": "a calculated one from the Alexandria database"}, "ground_state": {"method": "r²SCAN+rVV10", "program": "dft", "energy_above_hull_meV_per_atom": 49, "magnetic_order": "ferromagnetic", "kind_of_order_is_decided_in_this_method": false}, "notes_on_the_results": {"notes": ["With 2% less and more volume (steps of 0.02 in ln V), and the shape and atoms relaxed, in the same magnetic order, the pressure changes by +1.17 and −1.11 GPa, which is a bulk modulus of 56.9 GPa. Each 1% of volume changes a by 0.29%, b by 0.28% and c by 0.43%.", "The integral of the spin density's size, which is 0.13 μB per atom, changes by −4.85% when squeezed and by +5.99% when stretched, so d ln m/d ln V is 2.71. The net moment changes by −0.078 and +0.065 μB per formula unit.", "The remaining notes are on the crystal's structure and ground state.", "The magnetic order is undecided, since a rougher run with opposed spins, which are slight within the atomic spheres, ended near or below parallel spins and wasn't followed up."]}, "run_times": {"this_property": ["r²SCAN+rVV10 relaxation in a fixed cell, 6 runs (14 atoms, 192 k-points, spin-polarised): from 2.3 min (3 steps) to 3.6 min (4 steps) on 16 vCPUs (Intel Xeon), summing to 18 min."]}}